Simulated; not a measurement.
{"formula": "BaZn(BO3)F", "space_group": "P-6", "property": "point defect", "of": {"defect": "K on Ba's site"}, "method": {"name": "HSE06 supercell at one k-point, with the atoms held where r²SCAN left them after a search in PBEsol, and corrected for its size", "program": "VASP 6.6.1, with our DFT code for the band gap and the permittivities, and pydefect 0.10.1 for the correction", "known_error": "Only two deep acceptors' levels were checked, which were 0.06 and 0.13 eV deeper than measured; it binds localised holes less deeply than our study in r²SCAN, by up to 2 eV in the widest gaps."}, "notes": ["Charges from +1 to −1 were calculated, in a supercell of 56 atoms whose images lie 10.0 Å apart. There, at one mean-value k-point, away from Γ, VASP relaxed eight defect structures with PBEsol, and then, with r²SCAN, the best at each charge that the defect held. A relaxation stops, often at its first step in the second functional, once it is predicted to gain under 4 meV more in the first or 8 meV in the second, and that gain is counted. One that runs out of steps may have up to 50 meV left. The size correction (after Kumagai and Oba) uses a static permittivity of 8.9 to 11.7 by axis.", "Only the nearest neighbours are listed, so longer bonds may be left out.", "The remaining notes are on the crystal's structure and ground state.", "The gap in r²SCAN is typically 20 to 30% too narrow, by our tests."], "caution": "Some of these results are doubtful; see the notes after them.", "structure": {"cell": {"a": 5.062, "c": 4.294}, "sites": [["Ba", "1a", 0, 0, 0], ["Zn", "1d", "1/3", "2/3", 0.5], ["B", "1f", "2/3", "1/3", 0.5], ["O", "3k", 0.3837, 0.074, 0.5], ["F", "1c", "1/3", "2/3", 0]], "relaxed_in": "r²SCAN", "starting_structure": "a measured one from the Crystallography Open Database"}, "values": {"host_band_gap_eV": 5.47, "stable_charges": [0, -1], "further_charges_may_be_stable": true, "transition_levels": [{"charges": "0/-1", "above_valence_band_eV": null, "below_conduction_band_eV": null}]}, "ground_state": {"method": "r²SCAN", "program": "our DFT code", "energy_above_hull_meV_per_atom": 8, "magnetic_order": "none"}, "notes_on_the_results": {"notes": ["VASP then ran HSE06 on two of the defect's structures and on the perfect cell, with the atoms held. Those are the states that were stable in r²SCAN or might become so, and the hybrid hasn't tested any other charge. The valence-band top is the perfect cell's highest level, moved by r²SCAN's step from its k-point to the true top, and the gap of 5.5 eV is HSE06's by our DFT code.", "As the Fermi level rises through the gap, the defect's charge goes from 0 to −1. (0/−1) isn't settled: at a charge of 0, the study in r²SCAN, with self-interaction taken out, traps its hole, and the hybrid binds it less than that study does, and by under 0.6 eV if at all, on a structure from that study. It isn't known whether the defect can turn positive.", "Counting from the valence-band top, the study from r²SCAN's energies, in the same gap, has (0/−1) at 1.20 eV. That study's energy at a charge of 0 isn't plain r²SCAN's, whose self-interaction tends to spread a carrier. The trapped hole's energy is taken from its orbital, as calculated in the same structure without that carrier.", "At a charge of −1, it has 6 O at 2.85 Å and 3 F at 3.07 to 3.14 Å, where Ba had 6 O at 2.79 Å and 3 F at 2.92 Å.", "With self-interaction taken out, the study in r²SCAN traps a hole 1.20 eV from the valence-band top, at a charge of 0. Methods can differ by half an eV or more on such a carrier, even on one structure.", "These further numbers aren't settled. A state at a charge of 0 isn't counted, since a carrier is bound less than in r²SCAN with its self-interaction taken out. If it is counted, then by HSE06's own states, at 0 and −1, (0/−1) lies 0.45 eV above the valence-band top. The energy of so spread a hole depends on the cell. At its one k-point, the perfect crystal's highest filled level lies 0.05 eV below the valence-band top, and the hole gains up to 0.17 eV by exchange with itself.", "No starting structure put a second hole into the first one's distortion, so a state with two may lie lower than any here, which would deepen its level or add one.", "HSE06 often makes so wide a gap too narrow, by a few tenths of an eV or, in the widest, by over 2 eV, so levels may lie further from one edge or both than is given, and one just inside the true gap may be missed."]}, "run_times": {"this_property": ["Our DFT code, r²SCAN single point (7 atoms, 150 k-points): 5 s on 4 vCPUs (Intel Xeon 6975P-C).", "Our DFT code, HSE06 single point with band energies (7 atoms, 80 k-points, bands at 3 k-points): 20 s on 16 vCPUs (AMD EPYC).", "Our DFT code, r²SCAN single point with band energies (7 atoms, 252 k-points, bands at 4 k-points): 7 s on 4 vCPUs (AMD EPYC).", "Our DFT code, r²SCAN DFPT Γ-point phonons, permittivity and Born charges with their ground state (7 atoms, 150 k-points, further k-points of its own for the field's response): 10 s on 16 vCPUs (AMD EPYC).", "pydefect, finite-size charge corrections, 16 runs: 2 to 7 s each on 4 vCPUs, summing to 51 s.", "Its runs, timed or not, include those on the perfect crystal, and the semilocal search for the defect's structures."]}}